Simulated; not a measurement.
{"material": "amorphous Hf₆₄Zr₃₆ oxide", "family": "amorphous high-κ oxides", "design": {"base": "Hf", "second": "Zr", "second_percent": 36, "third": null, "third_percent": 0, "fourth": null, "fourth_percent": 0, "nitrogen": 0}, "nominal_atomic_percent": {"Hf": 21.33, "O": 66.67, "Zr": 12.0}, "method": "One cell of this glass, which learned potentials quenched from the melt and DFT then relaxed. One cell's values scatter about the glass's. Springs kept the hot anions from pairing. So fast a quench leaves more disorder than a real glass has, and the composition may really crystallise or unmix. VASP then calculated the cells in r²SCAN+rVV10 at one k-point, without spin. A cell counts as relaxed if no force is over 0.15 eV/Å. A learned potential proposes how the ions follow a strain or a field, and directions in which it slides are pinned. That can leave one cell's modulus a fifth too high. The moduli are Voigt's averages, an upper bound. Neighbours are counted within 1.32 times the cation's usual distance to its three nearest anions, and their means are over the cations. The mean bond length averages each kind of bond's median. The formation energy is from the elements' crystals and molecules, whose runs had their own cutoff and k-meshes, with no correction. The electrons' responses are plain r²SCAN's. The spectrum is of independent electrons on a finer mesh, with the empty bands raised by HSE06's shift. Tauc's line is fitted where α is 30,000 to 200,000 per cm, and no gap is given where it ends well below the cells' lowest transitions. The index is at 633 nm, from ε∞ in a finite field, with that spectrum's dispersion.", "check_against_measurements": {"summary": "Against measurements on dense films and bulk glasses of oxides and oxynitrides, this method's mean error, and its root-mean-square error in a change, were: density 1% low and 5% (45 cases); Young's modulus 18% low and 21% (29 cases); index 1% high and 3% (34 cases); dielectric constant κ 3% low and 37% (76 cases); Tauc gap 13% low and 23% (31 cases, and 1 with no value). Over amorphous materials of all sorts, they were 1% high and 2% for 50 bond lengths, and 1% high and 13% for 53 coordination numbers. No formation energy or thermal conductivity was compared.", "properties": {"density": {"bar": "met", "least_change_taken_as_resolved": "12%"}, "Young's modulus": {"bar": "missed, with an error in a change of 21% (23% among films), against a bar of 11% and 64% for predicting no change", "least_change_taken_as_resolved": "26%"}, "refractive index": {"bar": "missed, with an error in a change of 4.1% among films, against a bar of 3.5% and 19% for predicting no change", "least_change_taken_as_resolved": "7%"}, "dielectric constant κ": {"bar": "missed, with an error in a change of 37% (45% among films), against a bar of 15% and 90% for predicting no change", "least_change_taken_as_resolved": "57%"}, "Tauc gap": {"bar": "missed, with an error in a change of 23%, against a bar of 9% and 39% for predicting no change", "least_change_taken_as_resolved": "26%"}, "mean bond length": {"bar": "missed, with an error in a change of 2.7% among films, against a bar of 2% and 22% for predicting no change", "least_change_taken_as_resolved": "4%"}, "mean coordination number": {"bar": "missed, with an error in a change of 13% (15% among films), against a bar of 10% and 69% for predicting no change", "least_change_taken_as_resolved": "17%"}}}, "known_limit": "In the comparison with measurements, five of nine films with much La or Zr had a calculated κ of 1.6 to 1.8 times the measured one, though two of LaLuO₃ had a third too little. So a rise in κ that comes from adding either may not be real.", "atoms_in_the_cell": {"Hf": 22, "O": 68, "Zr": 12}, "density_g_per_cm3": 8.029, "youngs_modulus_gpa": 160.806, "mean_coordination": 6.324, "mean_bond_length_angstrom": 2.111, "formation_energy_ev_per_atom": -3.705, "static_dielectric_constant": 21.162, "refractive_index": 2.13, "tauc_gap_ev": 5.318, "bulk_modulus_gpa": 129.348, "shear_modulus_gpa": 62.193, "electronic_dielectric_constant": 4.394, "hse06_gap_between_levels_at_gamma_ev": 5.056, "failures": [], "structure_from_the_learned_potential": {"cubic_cell_side_angstrom": 10.832, "positions_angstrom": {"Hf": [[0.567, 9.798, 0.782], [6.84, 3.125, 7.284], [1.311, 9.595, 4.569], [7.523, 3.169, 3.255], [1.089, 4.624, 9.966], [9.49, 0.966, 5.614], [9.853, 4.275, 6.982], [7.278, 8.721, 5.427], [3.167, 8.035, 10.041], [6.541, 5.524, 5.14], [4.373, 7.896, 7.131], [6.503, 8.858, 10.675], [2.789, 1.389, 10.008], [4.326, 3.209, 5.231], [8.65, 0.69, 8.979], [3.607, 4.185, 2.017], [1.057, 3.548, 4.462], [5.414, 0.027, 8.281], [2.293, 1.19, 2.538], [8.391, 3.87, 10.216], [10.114, 1.962, 1.182], [3.232, 6.731, 4.288]], "O": [[4.738, 4.854, 0.301], [4.916, 7.641, 0.295], [10.57, 10.792, 4.427], [10.035, 6.134, 2.777], [3.368, 8.791, 4.857], [9.063, 5.218, 8.87], [6.95, 5.257, 3.2], [10.826, 8.056, 8.68], [0.202, 2.425, 6.11], [5.567, 3.195, 2.244], [4.516, 5.121, 4.665], [7.18, 7.758, 1.665], [4.872, 9.019, 9.049], [1.395, 7.609, 3.585], [1.562, 10.117, 2.512], [5.568, 7.275, 5.572], [6.943, 1.151, 7.58], [2.439, 0.558, 4.543], [5.38, 9.672, 6.543], [2.538, 8.432, 8.012], [2.465, 3.361, 5.976], [4.529, 1.274, 5.736], [2.003, 5.181, 3.485], [7.562, 5.361, 0.469], [9.628, 0.095, 1.755], [2.123, 9.975, 10.066], [4.875, 3.719, 7.243], [6.511, 3.767, 9.219], [6.126, 9.429, 3.825], [1.255, 1.244, 8.566], [10.57, 4.878, 5.072], [0.524, 8.124, 5.835], [9.774, 0.003, 7.418], [0.763, 4.795, 7.942], [1.197, 1.096, 0.677], [7.132, 1.259, 2.791], [4.83, 0.79, 10.298], [2.91, 6.537, 6.29], [8.049, 6.822, 5.094], [8.179, 7.824, 10.184], [10.013, 6.395, 6.815], [4.914, 6.444, 8.376], [1.503, 10.409, 6.551], [1.92, 7.981, 0.773], [4.273, 0.34, 2.649], [4.131, 6.229, 2.478], [8.807, 2.628, 4.695], [10.249, 8.313, 1.364], [10.501, 3.263, 10.43], [7.806, 8.351, 7.324], [6.641, 10.288, 1.195], [3.427, 2.241, 1.068], [1.993, 4.795, 0.978], [10.648, 5.953, 0.174], [8.852, 2.72, 8.052], [3.102, 2.888, 3.548], [2.384, 6.242, 9.382], [3.665, 1.012, 8.129], [8.355, 1.83, 10.621], [2.819, 3.417, 9.504], [8.844, 3.41, 1.757], [6.371, 3.351, 5.129], [7.897, 10.686, 5.071], [7.134, 10.286, 9.364], [8.925, 8.672, 3.933], [7.817, 4.757, 6.603], [0.566, 2.41, 2.853], [10.195, 10.497, 9.955]], "Zr": [[5.49, 1.266, 1.391], [5.91, 6.147, 1.48], [8.966, 6.826, 1.142], [1.049, 6.472, 1.857], [4.532, 4.641, 9.112], [4.553, 10.431, 4.603], [8.968, 7.25, 8.413], [1.226, 6.818, 7.431], [7.998, 10.189, 2.859], [2.187, 1.443, 6.739], [10.026, 6.983, 4.687], [0.704, 10.018, 8.368]]}}, "structure_relaxed_by_dft": {"cubic_cell_side_angstrom": 10.811, "positions_angstrom": {"Hf": [[0.571, 9.765, 0.78], [6.831, 3.11, 7.257], [1.293, 9.59, 4.562], [7.523, 3.193, 3.248], [1.073, 4.606, 9.941], [9.462, 0.989, 5.633], [9.825, 4.261, 6.946], [7.268, 8.71, 5.42], [3.163, 8.009, 10.026], [6.528, 5.532, 5.136], [4.375, 7.885, 7.132], [6.5, 8.845, 10.656], [2.785, 1.371, 9.988], [4.324, 3.218, 5.195], [8.646, 0.686, 8.954], [3.588, 4.181, 2.005], [1.06, 3.531, 4.447], [5.415, 0.025, 8.274], [2.294, 1.185, 2.528], [8.369, 3.865, 10.22], [10.108, 1.947, 1.155], [3.207, 6.724, 4.273]], "O": [[4.719, 4.839, 0.306], [4.9, 7.631, 0.298], [10.541, 10.804, 4.43], [9.996, 6.099, 2.791], [3.342, 8.779, 4.798], [9.043, 5.178, 8.851], [6.942, 5.267, 3.19], [10.799, 8.022, 8.682], [0.222, 2.413, 6.085], [5.551, 3.2, 2.271], [4.507, 5.128, 4.641], [7.154, 7.756, 1.666], [4.874, 8.994, 9.03], [1.324, 7.584, 3.61], [1.566, 10.087, 2.508], [5.555, 7.274, 5.566], [6.938, 1.134, 7.551], [2.426, 0.571, 4.53], [5.346, 9.665, 6.529], [2.538, 8.413, 8.008], [2.471, 3.371, 5.959], [4.517, 1.289, 5.719], [2.001, 5.169, 3.469], [7.524, 5.359, 0.455], [9.632, 0.078, 1.745], [2.131, 9.946, 10.051], [4.876, 3.73, 7.213], [6.502, 3.725, 9.204], [6.118, 9.412, 3.825], [1.259, 1.226, 8.547], [10.593, 4.891, 5.072], [0.523, 8.133, 5.861], [9.767, 10.781, 7.397], [0.743, 4.779, 7.925], [1.205, 1.084, 0.668], [7.14, 1.279, 2.797], [4.823, 0.771, 10.283], [2.909, 6.535, 6.274], [8.033, 6.818, 5.09], [8.165, 7.806, 10.172], [9.987, 6.388, 6.802], [4.899, 6.429, 8.382], [1.537, 10.384, 6.537], [1.915, 7.948, 0.773], [4.271, 0.359, 2.651], [4.105, 6.231, 2.471], [8.806, 2.682, 4.714], [10.241, 8.268, 1.363], [10.483, 3.216, 10.374], [7.757, 8.335, 7.328], [6.638, 10.277, 1.203], [3.426, 2.243, 1.058], [1.975, 4.783, 0.969], [10.592, 5.901, 0.182], [8.85, 2.675, 7.973], [3.082, 2.883, 3.537], [2.365, 6.218, 9.358], [3.675, 1.016, 8.117], [8.322, 1.818, 10.599], [2.804, 3.4, 9.479], [8.829, 3.414, 1.724], [6.372, 3.363, 5.114], [7.889, 10.677, 5.057], [7.132, 10.266, 9.354], [8.923, 8.664, 3.934], [7.797, 4.766, 6.612], [0.561, 2.401, 2.829], [10.185, 10.489, 9.939]], "Zr": [[5.5, 1.272, 1.387], [5.881, 6.147, 1.478], [8.931, 6.802, 1.172], [1.024, 6.453, 1.854], [4.516, 4.609, 9.093], [4.54, 10.416, 4.591], [8.934, 7.216, 8.4], [1.224, 6.794, 7.42], [7.999, 10.185, 2.862], [2.201, 1.449, 6.723], [10.026, 6.979, 4.689], [0.711, 9.98, 8.339]]}}, "run_times": ["melt and quench on the learned potential PET-MAD-S 1.6, 6 runs (99 to 102 atoms): 6,183 to 7,429 s each on 4 vCPUs (AMD EPYC).", "r²SCAN+rVV10 relaxation in VASP, 6 runs (99 to 102 atoms): 287 to 1,202 s each on 16 vCPUs (AMD EPYC, Intel Xeon).", "r²SCAN response to a field in VASP, 4 runs (99 to 102 atoms): 1,475 to 4,545 s each on 16 vCPUs (AMD EPYC).", "r²SCAN+rVV10 force constants in VASP, 4 runs (99 to 102 atoms): 515 to 821 s each on 16 vCPUs (AMD EPYC, Intel Xeon).", "r²SCAN+rVV10 elastic constants in VASP, 6 runs (99 to 102 atoms): 889 to 1,185 s each on 16 vCPUs (AMD EPYC, Intel Xeon).", "HSE06 levels in VASP, 4 runs (99 to 102 atoms): 216 to 321 s each on 16 vCPUs (AMD EPYC).", "r²SCAN optical spectrum in VASP, 4 runs (99 to 102 atoms): 567 to 594 s each on 16 vCPUs (AMD EPYC, Intel Xeon)."]}